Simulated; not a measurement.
{"formula": "CaFe2Sb2(PO4)6", "space_group": "R-3", "property": "orbital make-up of the electronic states", "method": {"name": "r²SCAN+U (U = 2.5 eV on Fe), with Löwdin's projections of the states", "program": "our DFT code", "known_error": "In our tests on eleven compounds of Cr to Ni, VASP's U, which acts on other orbitals than our DFT code's, gave the d states 1 to 9 points more of the valence edge, in one made the lowest empty state another band's, and moved the d states' centre up by up to 0.4 eV and the anion's p down by up to 0.6 in the five where those were compared, while another choice of orbitals often changes a share by 10 to 60% of itself."}, "notes": ["Our DFT code projects the states on free atoms' orbitals, made orthogonal by Löwdin's method, and our own script averages over energy, so counts and shares are approximate.", "A shell's centre is the mean energy of the middle 80% of its filled states, over all its element's atoms, and its marks are the means around their 10% and 90% points. Its count includes its share of the bonds, so a formally empty shell has one too.", "What a shell has below the lowest energy that is counted, as in the 2s bands of N, O and F, is left out, so its count can be short.", "Energies are from the valence-band top, and states are counted down to −12 eV, or −17 for Sb 5s. A shell may have gaps between its marks, so its centre is a mean and needn't be a level. Weight in a distant band can pull a mark far out, and the centre too.", "The U lowers the filled states of the shell that it acts on and raises the empty ones, so these figures depend on its size.", "The shares of the highest filled and the lowest empty state are means over any states that are degenerate with them. Those within 0.3 eV can differ, since a flatter band nearby can outweigh that state.", "The rest of the states lies in shells that aren't named, such as most elements' outer s, or in no orbital, as between the atoms. Most metals' empty p shells aren't projected on, so their neighbours' counts and shares take in part of that weight.", "The empty d shell of Ca is projected on for the shares, and not for the counts.", "The d shell of Ca is wide enough to take in part of the neighbours' states, so its weight in the filled states can be too high.", "These states are calculated without spin–orbit coupling, which would split Sb 5p.", "The remaining notes are on the crystal's structure and ground state.", "In our tests on oxides, the gap in r²SCAN with a U missed measured ones by 0.5 eV on average, and was about as often too wide as too narrow.", "r²SCAN+U can choose the wrong magnetic order, or give one to a crystal that really has none."], "structure": {"cell": {"a": 8.283, "c": 22.412}, "sites": [["Ca", "3a", 0, 0, 0], ["Fe", "6c", 0, 0, 0.147], ["Sb", "6c", 0, 0, 0.351], ["P", "18f", 0.0028, 0.2924, 0.7498], ["O", "18f", 0.0087, 0.8055, 0.1928], ["O", "18f", 0.0337, 0.1985, 0.0843], ["O", "18f", 0.0828, 0.2255, 0.6978], ["O", "18f", 0.0873, 0.2219, 0.4008]], "relaxed_in": "r²SCAN+U (U = 2.5 eV on Fe)", "starting_structure": "a calculated one from the Materials Project"}, "values": {"filled_shells": {"Fe 3d": {"electrons_per_atom": 5.6, "centre_eV": -5.4, "lower_mark_eV": -7.2, "upper_mark_eV": -1.6}, "Sb 5s": {"electrons_per_atom": 0.7, "centre_eV": -10.03, "lower_mark_eV": -11.0, "upper_mark_eV": -4.3}, "Sb 5p": {"electrons_per_atom": 1.1, "centre_eV": -6.76, "lower_mark_eV": -8.7, "upper_mark_eV": -2.8}, "P 3p": {"electrons_per_atom": 1.0, "centre_eV": -5.04, "lower_mark_eV": -7.5, "upper_mark_eV": -2.1}, "O 2p": {"electrons_per_atom": 5.1, "centre_eV": -2.75, "lower_mark_eV": -6.9, "upper_mark_eV": -0.4}}, "shares_within_0.3_eV_of_the_valence_band_top_percent": {"O 2p": 94, "Fe 3d": 3, "the rest": 2}, "shares_within_0.3_eV_of_the_conduction_band_bottom_percent": {"Fe 3d": 90, "O 2p": 7, "P 3p": 1, "the rest": 2}, "shares_of_the_highest_filled_state_percent": {"O 2p": 92, "Fe 3d": 5, "P 3p": 1, "the rest": 2}, "shares_of_the_lowest_empty_state_percent": {"Fe 3d": 88, "O 2p": 6, "Sb 5s": 2, "P 3p": 1, "the rest": 3}}, "ground_state": {"method": "r²SCAN+U", "program": "our DFT code", "energy_above_hull_meV_per_atom": 0, "magnetic_order": "antiferromagnetic"}, "run_times": {"this_property": ["Our DFT code, r²SCAN+U single point with density of states, 2 runs (35 atoms, 4×4×4 k-mesh, 8×8×8 k-mesh for the density of states, spin-polarised): 2.8 to 3.5 min each on 16 vCPUs (AMD EPYC).", "Of these, the runs added for the analysis of the shells (methods run: r²SCAN+U) used 57 vCPU-minutes.", "Of these, the runs added for the analysis of the band edges (methods run: r²SCAN+U) used 45 vCPU-minutes.", "A calculation may also rest on runs that weren't added for it."]}}